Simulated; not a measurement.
{"formula": "Mg6Ag5Zn", "space_group": "P2/m", "property": "relaxed structure and formation energy", "method": {"name": "r²SCAN", "program": "dft", "known_error": "On alloys and other crystals with few anions or none in our tests, it missed measured formation enthalpies by 0.05 eV per atom and volumes by 1.5% on average. Its competing phases and elements may have used any of our builds. Put on one zero, their energies agreed within 0.13 meV per atom in nine of ten, but about one magnetic run in fifty ended in another state."}, "notes": ["A learned potential took the relaxation's first steps, and DFT finished it. No distortion of lower symmetry was looked for, except any that an order of spins or orbitals brings, so the crystal may be unstable against one.", "The hull is built from a list of measured and predicted phases of these elements, in the same method. Most of those were relaxed by a learned potential and then loosely by DFT, which in a few left the potential's cell as it was.", "In our tests the cohesive energies of 22 transition metals missed by 0.4 eV per atom on average, and a compound carries its elements' errors in proportion.", "The states at the Fermi level are averaged over about 0.1 eV.", "A label such as Mg1 counts that element's sites, in the structure's order.", "The formation energy is relative to hcp Mg, fcc Ag and hcp Zn."], "structure": {"cell": {"a": 4.665, "b": 6.584, "c": 7.368, "beta": 108.25}, "sites": [["Mg", "2i", 0, 0.2521, 0], ["Mg", "4o", 0.3336, 0.2508, 0.6672], ["Ag", "1d", 0.5, 0, 0], ["Ag", "2m", 0.1659, 0, 0.3321], ["Ag", "2n", 0.1671, 0.5, 0.3344], ["Zn", "1e", 0.5, 0.5, 0]], "relaxed_in": "r²SCAN", "before_relaxation": {"source": "a calculated one from the Alexandria database", "space_group": "P2/m", "cell": {"a": 4.682, "b": 6.652, "c": 7.431, "beta": 107.64}, "sites": [["Mg", "2i", 0, 0.2526, 0], ["Mg", "4o", 0.3338, 0.2511, 0.6668], ["Ag", "1d", 0.5, 0, 0], ["Ag", "2m", 0.1646, 0, 0.3313], ["Ag", "2n", 0.1672, 0.5, 0.3345], ["Zn", "1e", 0.5, 0.5, 0]]}}, "values": {"formation_energy_eV_per_atom": -0.19, "energy_above_hull_meV_per_atom": 9, "cohesive_energy_eV_per_atom": 2.36, "band_gap_eV": 0.0, "states_at_fermi_level_per_eV_per_atom": 0.26, "unenhanced_sommerfeld_coefficient_mJ_per_K2_per_mol_of_atoms": 0.62, "density_g_per_cm3": 5.8, "volume_Å3_per_atom": 17.91, "magnetic_order": "none", "dimensions_of_bonding": 3, "is_polar": false, "nearest_neighbours_Å": {"Mg–Ag": 2.85, "Mg–Zn": 2.85}, "neighbours": {"Mg1": "2 Zn at 2.85 Å, 6 Ag (2 at 2.85 and 4 at 2.86 Å) and 6 Mg at 3.26 to 3.32 Å", "Mg2": "1 Zn at 2.85 Å, 7 Ag (4 at 2.85, 2 at 2.86 and 1 at 2.87 Å) and 6 Mg at 3.28 to 3.31 Å", "Ag1": "8 Mg (4 at 2.85 and 4 at 2.86 Å), 4 Ag (2 at 3.29 and 2 at 3.30 Å) and 2 Zn at 3.29 Å", "Ag2": "8 Mg (6 at 2.86 and 2 at 2.87 Å) and 6 Ag (3 at 3.29, 2 at 3.30 and 1 at 3.32 Å)", "Ag3": "8 Mg at 2.85 Å, 4 Ag (1 at 3.28 and 3 at 3.29 Å) and 2 Zn at 3.30 and 3.31 Å", "Zn": "8 Mg at 2.85 Å and 6 Ag (2 at 3.29, 2 at 3.30 and 2 at 3.31 Å)"}, "lowest_mixture_of_other_formulas": [{"formula": "MgAg", "space_group": "Pm-3m", "share_of_atoms": 0.75, "formation_energy_eV_per_atom": -0.211, "structure_is_from": "the Materials Project"}, {"formula": "Mg2Ag", "space_group": "Fd-3m", "share_of_atoms": 0.125, "formation_energy_eV_per_atom": -0.16, "structure_is_from": "Alexandria"}, {"formula": "MgZn2", "space_group": "P6_3/mmc", "share_of_atoms": 0.125, "formation_energy_eV_per_atom": -0.165, "structure_is_from": "the Materials Project"}], "energy_above_that_mixture_meV_per_atom": 9}, "notes_on_the_results": {"notes": ["The crystal's structure is within 0.1 Å of space group Cmmm.", "No lower state came from starting with parallel spins."]}, "run_times": {"relaxation_and_ground_state": ["The learned potential PET-MAD, first guess at the structure, which DFT may not use (12 atoms): 14 s on 4 vCPUs (AMD EPYC).", "r²SCAN single point, 2 runs (12 atoms): 15 s (144 k-points, light settings) and 16 s (54 k-points, spin-polarised) on 4 vCPUs (AMD EPYC).", "r²SCAN single point, 2 runs (12 atoms, 144 k-points, spin-polarised, light settings): 8 to 12 s each on 16 vCPUs.", "r²SCAN relaxation, 2 runs (12 atoms): 17 s (200 k-points, 8 steps) and 22 s (400 k-points, 5 steps) on 16 vCPUs (AMD EPYC).", "r²SCAN single point with band energies (12 atoms, 192 k-points, bands at 320 k-points): 17 s on 16 vCPUs (AMD EPYC).", "Together these used 23 vCPU-minutes."]}}